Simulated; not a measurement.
{"formula": "La3Au7Ge4", "space_group": "C2/m", "property": "electric field gradients and quadrupole couplings", "method": {"name": "r²SCAN", "program": "dft", "known_error": "These runs use's own PAW data, which differ from the ground state's."}, "notes": ["The gradients are for atoms at rest. Vzz is the tensor's principal value of largest size. A coupling is the size of eQVzz/h, for the isotope's tabulated quadrupole moment Q (Stone, IAEA, INDC(NDS)-0833, 2021). A site's number counts its element's sites in the structure's order.", "Spin–orbit coupling is left out, which can move the gradients at and beside Au. In our tests it moved some heavy elements' by next to nothing, and Bi's in Bi₂Se₃ by over half.", "At La1, La2, Ge1 and Ge2, a coarser mesh of k-points may change the gradient by up to a quarter, or by 0.04 × 10²¹ V/m² where it is small."], "caution": "Some of these results are doubtful; see the notes after them.", "structure": {"cell": {"a": 16.578, "b": 4.475, "c": 9.754, "beta": 125.68}, "sites": [["La", "2a", 0, 0, 0], ["La", "4i", 0.3099, 0, 0.3082], ["Au", "2c", 0, 0, 0.5], ["Au", "4i", 0.1465, 0, 0.4084], ["Au", "4i", 0.3338, 0, 0.974], ["Au", "4i", 0.4906, 0, 0.6978], ["Ge", "4i", 0.1306, 0, 0.8481], ["Ge", "4i", 0.3318, 0, 0.7073]], "relaxed_in": "r²SCAN", "starting_structure": "a calculated one from the Alexandria database"}, "values": {"sites": {"La1": {"Vzz_1e21_V_per_m2": 6.77, "asymmetry": 0.23, "isotope": "139La", "quadrupole_coupling_size_MHz": 33.7, "highest_NQR_line_MHz": 7.19}, "La2": {"Vzz_1e21_V_per_m2": -3.58, "asymmetry": 0.35, "isotope": "139La", "quadrupole_coupling_size_MHz": 17.8, "highest_NQR_line_MHz": 3.77}, "Au1": {"Vzz_1e21_V_per_m2": -6.5, "asymmetry": 0.36, "Vzz_axis": "at 19° to its shortest bond (to Ge)", "isotope": "197Au", "quadrupole_coupling_size_MHz": 86.0, "highest_NQR_line_MHz": 43.9}, "Au2": {"Vzz_1e21_V_per_m2": 12.2, "asymmetry": 0.19, "Vzz_axis": "at 71° to its shortest bond (to Ge)", "isotope": "197Au", "quadrupole_coupling_size_MHz": 161, "highest_NQR_line_MHz": 80.9}, "Au3": {"Vzz_1e21_V_per_m2": 10.5, "asymmetry": 0.7, "Vzz_axis": "towards a neighbouring Ge", "isotope": "197Au", "quadrupole_coupling_size_MHz": 138, "highest_NQR_line_MHz": 74.6}, "Au4": {"Vzz_1e21_V_per_m2": 7.07, "asymmetry": 0.54, "Vzz_axis": "at 59° to its shortest bond (to Ge)", "isotope": "197Au", "quadrupole_coupling_size_MHz": 93.5, "highest_NQR_line_MHz": 49.0}, "Ge1": {"Vzz_1e21_V_per_m2": -11.0, "asymmetry": 0.96, "isotope": "73Ge", "quadrupole_coupling_size_MHz": 52.3, "highest_NQR_line_MHz": 8.03}, "Ge2": {"Vzz_1e21_V_per_m2": 4.44, "asymmetry": 0.85, "isotope": "73Ge", "quadrupole_coupling_size_MHz": 21.0, "highest_NQR_line_MHz": 3.29}}}, "ground_state": {"method": "r²SCAN", "program": "dft", "energy_above_hull_meV_per_atom": 30, "magnetic_order": "none"}, "notes_on_the_results": {"notes": ["By Löwdin's projections in the DFT code, Au2's d orbitals hold 9.60 electrons, and dxy + dx²−y² − (dxz + dyz)/2 − dz² is −0.04, with z along the axis of Vzz; Au3's d orbitals hold 9.57 electrons, and dxy + dx²−y² − (dxz + dyz)/2 − dz² is −0.04, with z along the axis of Vzz; Au4's d orbitals hold 9.65 electrons, and dxy + dx²−y² − (dxz + dyz)/2 − dz² is −0.01, with z along the axis of Vzz. These counts move charge from anions to cations, so they compare only between sites with like neighbours, and to about 0.03 electron. A positive imbalance makes Vzz more positive, but uneven p orbitals, which aren't counted, often outweigh it.", "The gradient at Au1, Au2, Au3 and Au4 is less sure than the known error says. Those of linear gold(I) were 11 to 38% too small, and those of square-planar gold(III) up to 1.9 mm/s off, most of all where the measured one is near zero.", "Where the asymmetry is near 1, Vzz's sign and axis say little."]}, "run_times": {"this_property": ["r²SCAN single point with electric field gradients (14 atoms, 675 k-points): 81 s on 16 vCPUs (Intel Xeon).", "r²SCAN single point with electric field gradients on a coarser k-mesh as a check (14 atoms, 324 k-points): 71 s on 4 vCPUs (Intel Xeon).", "r²SCAN single point (14 atoms, 324 k-points): 29 s on 16 vCPUs (AMD EPYC).", "Together these used 34 vCPU-minutes."]}}